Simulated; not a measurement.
{"formula": "Ba3SrRhO6", "space_group": "R-3c", "property": "band gap", "method": {"name": "HSE06, without phonons or spin–orbit coupling", "program": "dft", "known_error": "In our one test on a magnet of a 4d or 5d metal HSE06's gap was about 2 eV wider than the measured one, and in 44 magnetic insulators of 3d metals it missed by 0.7 eV on average."}, "notes": ["An atomic sphere holds only a third to three quarters of a 4d or 5d ion's spin.", "The remaining notes are on the crystal's structure and ground state.", "r²SCAN can choose the wrong magnetic order, or give one to a crystal that really has none."], "caution": "Some of these results are doubtful; see the notes after them.", "values": {"band_gap_eV": 1.43, "gap_type": "direct", "valence_top_at": "Γ", "conduction_bottom_at": "Γ", "least_direct_gap_eV": 1.43, "sizes_of_the_largest_moments_within_atomic_spheres_μB": {"Rh": 0.59}}, "structure": {"cell": {"a": 10.25, "c": 12.113}, "sites": [["Ba", "18e", 0.3651, 0, 0.25], ["Sr", "6a", 0, 0, 0.25], ["Rh", "6b", 0, 0, 0], ["O", "36f", 0.02, 0.172, 0.4002]], "relaxed_in": "r²SCAN", "starting_structure": "a guess, made by putting other elements into another crystal's structure, and relaxing or resizing it with learned potentials"}, "ground_state": {"method": "r²SCAN", "program": "dft", "energy_above_hull_meV_per_atom": 0, "band_gap_eV": 0.09, "magnetic_order": "ferromagnetic", "kind_of_order_is_decided_in_this_method": false}, "notes_on_the_results": {"notes": ["Both edges belong to the minority spin.", "HSE06 can hold up moments and open a false gap in a compound of a 4d or 5d metal that is really a metal, as many ruthenates and molybdates are.", "The remaining notes are on the crystal's structure and ground state.", "The magnetic order is undecided, since the lowest states are too close to rank with confidence.", "A distortion to a lower symmetry strains the crystal by up to 0.6% and shifts atoms by up to 0.04 Å, which is averaged out in the structure that is given.", "The ground state leaves out spin–orbit coupling, which is strong on Rh, and can change or remove the moments, and with them the order and any gap."]}, "run_times": {"this_property": ["HSE06 single point with band energies, 2 runs (22 atoms, 3×3×3 k-mesh, spin-polarised): 1.8 min (bands at 6 k-points) and 2.3 min (bands at 7 k-points) on 16 vCPUs (AMD EPYC)."]}}